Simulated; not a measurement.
{"series": "Rh through openings in monolayer GaSe", "what_changes": "the opening", "about": "These values are gathered from the members' own records, and the series may have further members that aren't given here. A pair of members is compared in the methods that have both. The methods disagree on it if two put it in opposite orders, each by more than any stated margin, and it's otherwise too close to tell if one is within that margin. Signs are counted likewise. A percentage is null where the mean size is within the margin. Agreement between methods doesn't show that they're right.", "quantities": [{"quantity": "the barrier for one neutral atom to pass through, from where it lands on the upper face (0 where it falls into the opening; a low one can hide a deep trap, as it leaves out the energy to get away), in eV", "methods_and_checks": ["Plane-wave PAW DFT in our DFT code, on a neutral, free-standing sheet. r²SCAN+rVV10 (in TaS₂ and NbS₂, rev-vdW-DF2) relaxed the minima and paths, which the learned potential PET-MAD-S 1.6 proposed, and the other functionals are single points at its structures. The barriers are unchecked, as we found no measured one for a metal's passage through a known opening. Against related measurements, mostly on supported sheets or bulk crystals, r²SCAN+rVV10 missed two of our marks. Taking a top under the free atom's energy plus 0.3 eV as passable, it gave 4 of 5 reported outcomes (3 of them inferred with DFT's help), but not the only one that was blocked, Au at bilayer silica. For K on graphene it gave a binding 46% (0.46 eV) stronger, and a height just over 7% lower, than those on graphite, against marks of 25% and 7%. It met our marks on 6 bond lengths in graphene's holes (1.2% off on average; 4 are EXAFS fits of N-doped carbon powders) and on adatoms' sites and magnetism (5 of 6 right, but not Co's site). The search can miss a lower path or minimum. A second one, with other random starts and twice the effort, moved 5 of 58 random cases' barriers by over 0.1 eV: one down by 0.4 eV (53%), and four up by 8 to 14%. Another learned potential led DFT to a barrier over 0.1 eV lower in 2 of 27 (by 4 to 5%), and to such a deeper minimum in 1 of 28 (by 7% of its binding). Cells about twice as large moved 10 barriers by 0.05 eV on average (1.5% of their mean, but 45% of the smallest), and their binding energies by up to 7%, though the cases that depend most on the k-mesh weren't among them. In 4 cases VASP, on the same structures, differed by up to 0.02 eV in the barrier (at most 8%) and up to 0.13 eV in the binding energy (29% of that one)."], "members": [{"member": "no defect", "note": "A trap lies on the path, out of which the atom has to climb about 1.2 eV in r²SCAN+rVV10, more than the barrier from above.", "r²SCAN+rVV10": 0.04, "HSE06+rVV10": 0.01, "rev-vdW-DF2": 0.14, "RPBE": 0.13}, {"member": "one Se vacancy in the upper face", "note": "On the way from below the atom meets a trap, out of which it has to climb about 0.5 eV in r²SCAN+rVV10, more than the barrier from that side. In r²SCAN+rVV10 the opening holds the atom 4.0 eV more tightly than the perfect sheet does, so getting away costs more than passing.", "r²SCAN+rVV10": 2.41, "HSE06+rVV10": 2.08, "rev-vdW-DF2": 2.1, "RPBE": 1.99}], "agreement": {"margin": 0.1, "all methods": {"on_each_member's_sign": {"agree": 1, "disagree": 0, "too_close_to_tell": 1}, "on_each_pair's_order": {"agree": 1, "disagree": 0}}, "HSE06+rVV10 against r²SCAN+rVV10": {"on_each_member's_sign": {"agree": 1, "disagree": 0, "too_close_to_tell": 1}, "on_each_pair's_order": {"agree": 1, "disagree": 0}, "mean_difference": -0.18, "mean_absolute_difference_as_percent_of_the_mean_size": 14.7, "mean_absolute_difference_in_changes_between_members_as_percent_of_their_mean_size": 12.7}, "rev-vdW-DF2 against r²SCAN+rVV10": {"on_each_member's_sign": {"agree": 1, "disagree": 0, "too_close_to_tell": 1}, "on_each_pair's_order": {"agree": 1, "disagree": 0}, "mean_difference": -0.105, "mean_absolute_difference_as_percent_of_the_mean_size": 16.7, "mean_absolute_difference_in_changes_between_members_as_percent_of_their_mean_size": 17.3}, "RPBE against r²SCAN+rVV10": {"on_each_member's_sign": {"agree": 1, "disagree": 0, "too_close_to_tell": 1}, "on_each_pair's_order": {"agree": 1, "disagree": 0}, "mean_difference": -0.165, "mean_absolute_difference_as_percent_of_the_mean_size": 20.8, "mean_absolute_difference_in_changes_between_members_as_percent_of_their_mean_size": 21.5}}}, {"quantity": "the atom's binding energy in the deepest minimum that was found at the opening with the sheet's atoms in their places, from the free atom (positive where it binds), in eV", "methods_and_checks": ["Plane-wave PAW DFT in our DFT code, on a neutral, free-standing sheet. r²SCAN+rVV10 (in TaS₂ and NbS₂, rev-vdW-DF2) relaxed the minima and paths, which the learned potential PET-MAD-S 1.6 proposed, and the other functionals are single points at its structures. The barriers are unchecked, as we found no measured one for a metal's passage through a known opening. Against related measurements, mostly on supported sheets or bulk crystals, r²SCAN+rVV10 missed two of our marks. Taking a top under the free atom's energy plus 0.3 eV as passable, it gave 4 of 5 reported outcomes (3 of them inferred with DFT's help), but not the only one that was blocked, Au at bilayer silica. For K on graphene it gave a binding 46% (0.46 eV) stronger, and a height just over 7% lower, than those on graphite, against marks of 25% and 7%. It met our marks on 6 bond lengths in graphene's holes (1.2% off on average; 4 are EXAFS fits of N-doped carbon powders) and on adatoms' sites and magnetism (5 of 6 right, but not Co's site). The search can miss a lower path or minimum. A second one, with other random starts and twice the effort, moved 5 of 58 random cases' barriers by over 0.1 eV: one down by 0.4 eV (53%), and four up by 8 to 14%. Another learned potential led DFT to a barrier over 0.1 eV lower in 2 of 27 (by 4 to 5%), and to such a deeper minimum in 1 of 28 (by 7% of its binding). Cells about twice as large moved 10 barriers by 0.05 eV on average (1.5% of their mean, but 45% of the smallest), and their binding energies by up to 7%, though the cases that depend most on the k-mesh weren't among them. In 4 cases VASP, on the same structures, differed by up to 0.02 eV in the barrier (at most 8%) and up to 0.13 eV in the binding energy (29% of that one)."], "members": [{"member": "no defect", "r²SCAN+rVV10": 5.01, "HSE06+rVV10": 4.8, "rev-vdW-DF2": 5.21, "RPBE": 4.18}, {"member": "one Se vacancy in the upper face", "r²SCAN+rVV10": 6.71, "HSE06+rVV10": 6.4, "rev-vdW-DF2": 6.68, "RPBE": 5.62}], "agreement": {"margin": 0.1, "all methods": {"on_each_member's_sign": {"agree": 2, "disagree": 0}, "on_each_pair's_order": {"agree": 1, "disagree": 0}}, "HSE06+rVV10 against r²SCAN+rVV10": {"on_each_member's_sign": {"agree": 2, "disagree": 0}, "on_each_pair's_order": {"agree": 1, "disagree": 0}, "mean_difference": -0.26, "mean_absolute_difference_as_percent_of_the_mean_size": 4.4, "mean_absolute_difference_in_changes_between_members_as_percent_of_their_mean_size": 5.9}, "rev-vdW-DF2 against r²SCAN+rVV10": {"on_each_member's_sign": {"agree": 2, "disagree": 0}, "on_each_pair's_order": {"agree": 1, "disagree": 0}, "mean_difference": 0.085, "mean_absolute_difference_as_percent_of_the_mean_size": 2.0, "mean_absolute_difference_in_changes_between_members_as_percent_of_their_mean_size": 13.5}, "RPBE against r²SCAN+rVV10": {"on_each_member's_sign": {"agree": 2, "disagree": 0}, "on_each_pair's_order": {"agree": 1, "disagree": 0}, "mean_difference": -0.96, "mean_absolute_difference_as_percent_of_the_mean_size": 16.4, "mean_absolute_difference_in_changes_between_members_as_percent_of_their_mean_size": 15.3}}}]}